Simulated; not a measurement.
{"formula": "SrLaMgIn", "space_group": "P4mm", "property": "plasma frequency and Fermi velocity", "method": {"name": "r²SCAN", "program": "The DFT code and BoltzTraP2 26.3.1", "known_error": "In our tests on 28 metals, its plasma frequencies missed the measured ones by 13% in the median and were mostly too high, most of all in the magnets Fe and FeSn, at 1.7 and 2.6 times the measured."}, "notes": ["BoltzTraP2 interpolated the bands from 369 irreducible k-points. The sums over the Fermi surface are at 300 K, without spin–orbit coupling. The plasma frequency is Drude's, unscreened. All electrons are taken to have one mean free path λ, which isn't calculated. Correlations that make electrons heavier are left out."], "structure": {"cell": {"a": 4.044, "c": 8.119}, "sites": [["Sr", "1a", 0, 0, 0], ["La", "1a", 0, 0, 0.484], ["Mg", "1b", 0.5, 0.5, 0.7272], ["In", "1b", 0.5, 0.5, 0.2577]], "relaxed_in": "r²SCAN", "starting_structure": "a calculated one from the Alexandria database"}, "values": {"plasma_frequency_eV": 2.74, "rms_fermi_velocity_1e5_m_per_s": 3.84, "resistivity_times_mean_free_path_1e-16_ohm_m2": 27.3, "lowest_plasma_frequency_eV": 2.43, "highest_plasma_frequency_eV": 2.88, "resistivity_times_mean_free_path_along_best_axis_1e-16_ohm_m2": 25.1, "resistivity_times_mean_free_path_along_worst_axis_1e-16_ohm_m2": 33.4}, "ground_state": {"method": "r²SCAN", "program": "dft", "energy_above_hull_meV_per_atom": 75, "magnetic_order": "none"}, "notes_on_the_results": {"notes": ["The plasma frequency is 2.88 eV in the ab plane and 2.43 along c, with a root mean square of 2.74. On their own k-mesh, these sums have 0.64 states per eV and atom at the Fermi level.", "The resistivity times λ is 25.1 × 10⁻¹⁶ Ω m² in the ab plane and 33.4 along c, with a harmonic mean of 27.3."]}, "run_times": {"this_property": ["r²SCAN single point with band energies, 5 runs (4 atoms, 384 k-points): from 18 s (bands at 160 k-points) to 37 s (bands at 320 k-points) on 4 vCPUs (Intel Xeon), summing to 2.4 min.", "BoltzTraP2, band interpolation and Boltzmann transport, 3 runs (4 atoms, 5 bands): from 3 s (65 irreducible k-points) to 3 s (369 irreducible k-points) on 4 vCPUs (AMD EPYC), summing to 9 s.", "Together these used 10 vCPU-minutes."]}}